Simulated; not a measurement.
{"formula": "CaWO4", "space_group": "I4_1/a", "property": "the electronic and static permittivities, Born charges and optical vibrations at Γ", "method": {"name": "the dielectric response, starting from the crystal as relaxed in r²SCAN0", "program": "our DFT code", "run_in": "r²SCAN0", "as_run": ["Our DFT code calculated the response to a field and the vibrations at Γ by perturbation theory in r²SCAN0, for the relaxed crystal. The force constants come from a coarser k-mesh than usual, and are corrected by the change that r²SCAN shows between the two."], "by_quantity": ["birefringence: r²SCAN0, of the electrons alone, at long wavelengths; in size", "refractive index: r²SCAN0, of the electrons alone, at long wavelengths"], "in_general": "Perturbation theory gives the electronic permittivity and, except in most magnets, the Born charges. Where it can't take the ground state's functional, another stands in. Harmonic vibrations give the ions' part. Against measurements, r²SCAN's electronic permittivity was typically 5% off (HSE06's 2%), at worst 31% high or 66% low, and the top frequency 3%. Across 120 crystals, r²SCAN's static permittivity was typically 4% off below 20, and 21% above. Our DFT code gives the electrons' response and force constants. A repeat uses VASP. Our own scripts take slopes where runs give only forces or Berry phases, impose symmetry and sum rules, find the modes, and apply Gonze and Lee's formulas."}, "notes": ["Our DFT code calculated the response to a field and the vibrations at Γ by perturbation theory in r²SCAN0, for the relaxed crystal. The force constants come from a coarser k-mesh than usual, and are corrected by the change that r²SCAN shows between the two."], "values": {"electronic_permittivity": 3.33, "static_permittivity": 9.8, "refractive_index": 1.826, "birefringence": 0.008, "lowest_optical_vibration_at_Γ_in_cm⁻¹": 87, "highest_vibration_at_Γ_without_the_longitudinal_shift_in_cm⁻¹": 967, "highest_vibration_at_Γ_with_the_longitudinal_shift_in_cm⁻¹": 967}, "structure": {"origin_choice": 2, "cell": {"a": 5.222, "c": 11.285}, "sites": [["Ca", "4a", 0, 0.25, 0.125], ["W", "4b", 0, 0.25, 0.625], ["O", "16f", 0.1533, 0.01, 0.7107]], "relaxed_in": "r²SCAN0", "starting_structure": "a measured one from the Crystallography Open Database"}, "notes_on_the_results": {"notes": ["Electronic permittivity ε∞, with the ions held: 3.33 in the plane of a and b and 3.35 along c, with a mean of 3.33. Well below the gap and above the vibrations, the mean gives a refractive index of 1.826, and the birefringence is 0.008, with the higher index for a field along c.", "Born charges in e, as means over directions: Ca +2.75, W +4.80, O −1.89 (principal values −3.28, −1.26 and −1.13).", "Static permittivity, with the ions free and the cell held: 10.3 in the plane of a and b and 8.84 along c, with a mean of 9.81. Of the 6.47 that the ions add to the mean, 2.52 comes from the vibration at 207 cm⁻¹ (kinetic energy 84% Ca and 11% W), 1.34 from that at 247 cm⁻¹ (76% O and 22% Ca) and 0.78 from that at 149 cm⁻¹ (95% O). The polar vibrations' mean frequency, weighted by what each adds and taken over inverse squares, is 225 cm⁻¹.", "Optical vibrations at Γ, without the longitudinal shift, run from 87 to 967 cm⁻¹, and number 33. The lowest one's kinetic energy is 84% W and 15% O, and the highest one's 100% O. With the field that a long polar wave brings, the polar vibrations reach 940 cm⁻¹ at most, so the highest frequency is still the 967 of one that isn't polar."]}, "run_times": {"this_calculation": ["Our DFT code, r²SCAN0 DFPT Γ-point phonons with their ground state (12 atoms, 32 k-points): 6.0 min on 16 vCPUs (Intel Xeon).", "Our DFT code, r²SCAN DFPT Γ-point phonons with their ground state, 2 runs (12 atoms): 2.9 min (32 k-points) and 3.5 min (75 k-points) on 16 vCPUs (Intel Xeon).", "Our DFT code, r²SCAN0 single point (12 atoms, 16 k-points): 11 s on 16 vCPUs (Intel Xeon).", "Our DFT code, r²SCAN0 DFPT permittivity and Born charges with their ground state (12 atoms, 16 k-points): 6.2 min on 16 vCPUs (Intel Xeon).", "Together these used 5.0 vCPU-hours."]}}